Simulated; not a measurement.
{"formula": "ScFe4Si2", "space_group": "Pnnm", "property": "plasma frequency and Fermi velocity", "method": {"name": "r²SCAN", "program": "The DFT code and BoltzTraP2 26.3.1", "known_error": "In our tests on 28 metals, its plasma frequencies missed the measured ones by 13% in the median and were mostly too high, most of all in the magnets Fe and FeSn, at 1.7 and 2.6 times the measured."}, "notes": ["BoltzTraP2 interpolated the bands from 495 irreducible k-points. The sums over the Fermi surface are at 300 K, without spin–orbit coupling. The plasma frequency is Drude's, unscreened. All electrons are taken to have one mean free path λ, which isn't calculated. Correlations that make electrons heavier are left out.", "These are the figures of the magnetic order that is given, and can change much with that order.", "The remaining notes are on the crystal's structure and ground state.", "r²SCAN puts the magnetic metals Cr, Fe and Co too low in energy beside many of their compounds, so one that has been made can seem unstable, most of all where that element is among its competing phases.", "r²SCAN can give a metal moments that are too large, or that the real one lacks, and can choose the wrong order."], "values": {"plasma_frequency_eV": 2.36, "rms_fermi_velocity_1e5_m_per_s": 2.34, "resistivity_times_mean_free_path_1e-16_ohm_m2": 22.3, "lowest_plasma_frequency_eV": 1.67, "highest_plasma_frequency_eV": 2.94, "resistivity_times_mean_free_path_along_best_axis_1e-16_ohm_m2": 14.6, "resistivity_times_mean_free_path_along_worst_axis_1e-16_ohm_m2": 42.3}, "structure": {"cell": {"a": 6.451, "b": 7.336, "c": 3.899}, "sites": [["Sc", "2a", 0, 0, 0], ["Fe", "4g", 0.1512, 0.3887, 0], ["Fe", "4g", 0.423, 0.151, 0], ["Si", "4g", 0.2641, 0.697, 0]], "relaxed_in": "r²SCAN", "starting_structure": "a calculated one from the Materials Project"}, "ground_state": {"method": "r²SCAN", "program": "dft", "energy_above_hull_meV_per_atom": 21, "magnetic_order": "antiferromagnetic"}, "notes_on_the_results": {"notes": ["The plasma frequency is 2.94 eV along c, 2.29 along a and 1.67 along b, with a root mean square of 2.36.", "The resistivity times λ is 14.6 × 10⁻¹⁶ Ω m² along c, 23.6 along a and 42.3 along b, with a harmonic mean of 22.3.", "The remaining notes are on the crystal's structure and ground state.", "The crystal's relaxation began in space group P4_2/mnm with 14 atoms in the primitive cell, and didn't keep that symmetry."]}, "run_times": {"this_property": ["r²SCAN single point with band energies, 5 runs (14 atoms, 480 k-points, spin-polarised): from 43 s (bands at 84 k-points) to 89 s (bands at 320 k-points) on 16 vCPUs, summing to 5.5 min.", "BoltzTraP2, band interpolation and Boltzmann transport, 3 runs (14 atoms, 16 bands): from 7 s (84 irreducible k-points) to 8 s (200 irreducible k-points) on 4 vCPUs (AMD EPYC), summing to 22 s.", "Together these used 89 vCPU-minutes."]}}